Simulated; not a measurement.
{"formula": "CdCrO4", "space_group": "Cmcm", "property": "lattice thermal conductivity", "of": {"temperature_K": 300}, "method": {"name": "the phonons' Boltzmann equation with three-phonon, four-phonon and isotope scattering, and wave-like tunnelling between branches, on forces from r²SCAN", "program": "The DFT code, phono3py 4.13 and FourPhonon 1.3, with our own scripts for the force constants", "known_error": "In our test of r²SCAN near 300 K on 44 crystals that are bonded in three dimensions, it lay typically 13% above single crystals' measured values and 50% above polycrystals', and one in ten was off by a factor of 2."}, "notes": ["The crystal is taken as perfectly ordered, and any mixing of its elements on one kind of site, as in a solid solution, would usually lower the conductivity, and greatly if their masses differ widely.", "The conductivity is a mean over directions, for the perfect lattice as it is at 0 K, whether or not that survives to this temperature.", "The force constants were fitted to the forces in 118 randomly displaced supercells, with Born charges found by perturbation theory with r²SCAN.", "The strongest bonds set the cubic forces' share, which says little of a loosely held atom.", "The carriers' medians are weighted by the heat that each mode carries, and that of the free path needn't be the product of the other two. These medians follow whichever modes still carry the heat, so more scattering can raise them.", "Branches are counted from the lowest at each wavevector.", "The phonons' mesh has 630 wavevectors, and a listed mode's share of the heat is that of all its equivalent wavevectors together. The modes nearest Γ also stand for the longer waves that the mesh misses, so their shares, and those of the lowest frequencies, depend on the mesh. The four-phonon rates are sampled at random, so the lifetime and share of a mode that is scattered mostly that way can be far off.", "Tunnelling between branches is in the conductivity, and is left out of the shares of the heat and of the medians.", "An element's sites are numbered in the order in which the structure lists them.", "Wavevectors q are in the reciprocal axes of the conventional cell. After ≡ comes the shortest equivalent one.", "The remaining notes are on the crystal's structure and ground state.", "The gap in r²SCAN is typically 20 to 30% too narrow, by our tests."], "structure": {"cell": {"a": 5.678, "b": 8.697, "c": 6.963}, "sites": [["Cd", "4a", 0, 0, 0], ["Cr", "4c", 0, 0.361, 0.25], ["O", "8f", 0, 0.2555, 0.0596], ["O", "8g", 0.2424, 0.4709, 0.25]], "relaxed_in": "r²SCAN", "starting_structure": "a calculated one from the Materials Project"}, "values": {"conductivity_W_per_m_K": 3.8, "conductivity_by_axis_W_per_m_K": {"a": 5.2, "b": 2.7, "c": 3.4}, "isotopically_pure_conductivity_W_per_m_K": 3.8, "conductivity_in_100_nm_grains_W_per_m_K": 2.6, "conductivity_by_axis_within_one_100_nm_grain_W_per_m_K": {"a": 3.8, "b": 1.8, "c": 2.4}, "frequency_below_which_heat_is_carried_in_100_nm_grains_cm-1": {"50%": 57, "90%": 184}, "percent_of_heat_by_the_lowest_three_branches_in_100_nm_grains": 64, "lattice_thermal_diffusivity_mm2_per_s": 1.8, "isochoric_heat_capacity_MJ_per_m3_K": 2.14, "heat_carriers": {"median_free_path_nm": 29, "median_speed_km_per_s": 2.3, "median_lifetime_ps": 11, "percent_of_heat_capacity_that_carries_half_the_heat": 0.99}, "frequency_below_which_heat_is_carried_cm-1": {"50%": 47, "90%": 133}, "percent_of_heat_by_frequency_cm-1": {"0 to 25": 17, "25 to 50": 35, "50 to 75": 22, "75 to 100": 9, "100 to 125": 6, "125 to 150": 2, "150 to 175": 1, "175 to 200": 2, "200 to 225": 1, "over 225": 4}, "percent_of_heat_by_branch": {"1": 25, "2": 25, "3": 24, "4": 3, "5": 8, "6": 2, "7 to 36": 13}, "modes_that_carry_the_most_heat": [{"branch": 3, "at": "q = (1/9, 0, 0)", "equivalent_wavevectors": 2, "frequency_cm-1": 38, "speed_km_per_s": 5.6, "lifetime_ps": 30, "percent_of_heat": 3.4}, {"branch": 3, "at": "q = (1/9, 1/5, 0)", "equivalent_wavevectors": 4, "frequency_cm-1": 47, "speed_km_per_s": 5.0, "lifetime_ps": 19, "percent_of_heat": 3.3}, {"branch": 3, "at": "q = (0, 0, 1/7)", "equivalent_wavevectors": 2, "frequency_cm-1": 30, "speed_km_per_s": 4.3, "lifetime_ps": 43, "percent_of_heat": 3.0}, {"branch": 2, "at": "q = (1/9, 0, 1/7)", "equivalent_wavevectors": 4, "frequency_cm-1": 22, "speed_km_per_s": 2.3, "lifetime_ps": 81, "percent_of_heat": 2.8}, {"branch": 3, "at": "q = (0, 1/5, 0)", "equivalent_wavevectors": 2, "frequency_cm-1": 30, "speed_km_per_s": 3.8, "lifetime_ps": 42, "percent_of_heat": 2.7}, {"branch": 1, "at": "q = (1/9, 0, 0)", "equivalent_wavevectors": 2, "frequency_cm-1": 14, "speed_km_per_s": 2.1, "lifetime_ps": 140, "percent_of_heat": 2.4}, {"branch": 1, "at": "q = (1/9, 1/5, 1/7)", "equivalent_wavevectors": 8, "frequency_cm-1": 27, "speed_km_per_s": 2.3, "lifetime_ps": 36, "percent_of_heat": 2.3}, {"branch": 3, "at": "q = (1/9, 1/5, 1/7)", "equivalent_wavevectors": 8, "frequency_cm-1": 56, "speed_km_per_s": 4.4, "lifetime_ps": 8.9, "percent_of_heat": 2.1}], "heat_capacity_weighted_anharmonic_linewidth_percent_of_frequency": 3.3, "cubic_forces_at_classical_thermal_displacements_percent_of_harmonic": 14, "four_phonon_percent_of_heat_carrying_phonons_scattering": 18, "tunnelling_percent_of_conductivity": 6}, "ground_state": {"method": "r²SCAN", "program": "dft", "energy_above_hull_meV_per_atom": 0, "magnetic_order": "none"}, "notes_on_the_results": {"notes": ["The conductivity would be 24% higher without four-phonon scattering, and unchanged in the relaxation-time approximation.", "Our own correction for the longest sound waves, which phono3py's mesh samples poorly, gives 14% of the conductivity.", "The grains' walls are taken to scatter every phonon. The conductivity in grains includes 0.23 W/(m K) of tunnelling, which was calculated again with the walls' scattering added to the modes' widths. The values by axis within one grain include tunnelling.", "Tunnelling isn't calculated again for the mean values without four-phonon scattering and with one isotope of each element, but is held at 0.23 W/(m K).", "By the fitted force constants, the lowest optical mode at Γ is 77 cm⁻¹, with 65% of its kinetic energy on Cd and 31% on O (31% on O1); and the lowest mode of the waves that double the cell, at the zone-boundary point q = (1, 0, 0) ≡ (0, 1, 0), is 43 cm⁻¹, with 77% of its kinetic energy on Cd and 16% on O (12% on O2). A mode can be low because its atoms are heavy, so these shares needn't show which atom is held most loosely.", "A separate calculation of its harmonic spectrum, by frozen waves, found no imaginary mode at its own wavevectors."]}, "run_times": {"this_property": ["Drawing of randomly displaced supercells: 2 s on 4 vCPUs (Intel Xeon).", "r²SCAN single point, 90 runs: from 12 s (36 atoms, 6 k-points) to 28 s (48 atoms, 2×2×2 k-mesh) on 4 vCPUs (AMD EPYC), summing to 32 min.", "r²SCAN single point, 32 runs (60 atoms): from 7 s (6 k-points) to 14 s (2×2×2 k-mesh) on 16 vCPUs (AMD EPYC), summing to 5.4 min.", "r²SCAN DFPT permittivity and Born charges with their ground state (12 atoms, 96 k-points, further k-points of its own for the field's response): 14 s on 16 vCPUs (AMD EPYC).", "phono3py and FourPhonon, phonon Boltzmann transport with three-phonon scattering and randomly sampled four-phonon processes, after a fit of force constants to given forces (12 atoms, 630 three-phonon q-points): 3.3 min on 16 vCPUs (Intel Xeon).", "Together these used 4.5 vCPU-hours."]}}